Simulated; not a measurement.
{"formula": "Ga27As26N", "space_group": "P1", "property": "Bader charges", "method": {"name": "r²SCAN, with Bader's analysis of the density", "program": "our DFT code", "known_error": "In our tests on over 100 crystals, our DFT code's and VASP's mean charges of an element differed by 0.01 e in the median, and by about 0.3 e at most, in perchlorates, where our DFT code's match a calculation with all the electrons."}, "notes": ["Sites are numbered by element in the order of the structure's list, and are given only where an element's atoms differ by 0.05 e or more.", "A Bader charge is not an oxidation state: in a salt it's usually smaller, and in an alloy it also counts how the atoms share the space.", "Our own script averages the atoms' charges, and gives any maximum of the density on a bond between two like atoms of a non-metal or metalloid to those atoms."], "structure": {"cell": {"a": 6.882, "b": 13.181, "c": 14.335, "alpha": 67.9, "beta": 85.42, "gamma": 85.01}, "sites": [["Ga", "1a", 0, 0, 0], ["Ga", "1a", 0.0177, 0.1609, 0.4059], ["Ga", "1a", 0.0405, 0.0774, 0.6989], ["Ga", "1a", 0.1148, 0.2237, 0.1156], ["Ga", "1a", 0.1475, 0.2975, 0.8168], ["Ga", "1a", 0.1812, 0.3713, 0.5194], ["Ga", "1a", 0.2198, 0.4449, 0.2231], ["Ga", "1a", 0.2599, 0.5225, 0.9256], ["Ga", "1a", 0.2938, 0.5942, 0.6295], ["Ga", "1a", 0.3386, 0.6636, 0.334], ["Ga", "1a", 0.3704, 0.7435, 0.0373], ["Ga", "1a", 0.4067, 0.8224, 0.7366], ["Ga", "1a", 0.4372, 0.8952, 0.4421], ["Ga", "1a", 0.482, 0.9686, 0.1477], ["Ga", "1a", 0.5194, 0.041, 0.8449], ["Ga", "1a", 0.573, 0.1292, 0.5289], ["Ga", "1a", 0.605, 0.1901, 0.2831], ["Ga", "1a", 0.6293, 0.2587, 0.9705], ["Ga", "1a", 0.6667, 0.3339, 0.6692], ["Ga", "1a", 0.7044, 0.3786, 0.3759], ["Ga", "1a", 0.7416, 0.4822, 0.0754], ["Ga", "1a", 0.7755, 0.5571, 0.7779], ["Ga", "1a", 0.8087, 0.6281, 0.4793], ["Ga", "1a", 0.8485, 0.6998, 0.1887], ["Ga", "1a", 0.8888, 0.7797, 0.8882], ["Ga", "1a", 0.9213, 0.8525, 0.5898], ["Ga", "1a", 0.9612, 0.9253, 0.2972], ["As", "1a", 0.0252, 0.804, 0.0298], ["As", "1a", 0.0615, 0.8817, 0.7291], ["As", "1a", 0.0897, 0.9627, 0.4333], ["As", "1a", 0.1371, 0.0294, 0.1391], ["As", "1a", 0.1745, 0.1032, 0.8408], ["As", "1a", 0.2103, 0.1797, 0.5378], ["As", "1a", 0.2466, 0.2488, 0.259], ["As", "1a", 0.2868, 0.3262, 0.9562], ["As", "1a", 0.3226, 0.3991, 0.6586], ["As", "1a", 0.368, 0.4664, 0.363], ["As", "1a", 0.3983, 0.5482, 0.066], ["As", "1a", 0.4342, 0.6257, 0.7666], ["As", "1a", 0.4671, 0.6983, 0.4716], ["As", "1a", 0.5096, 0.7718, 0.1768], ["As", "1a", 0.5456, 0.8452, 0.8783], ["As", "1a", 0.5833, 0.927, 0.577], ["As", "1a", 0.6216, 0.9983, 0.2883], ["As", "1a", 0.6572, 0.0671, 0.9875], ["As", "1a", 0.6947, 0.1435, 0.6832], ["As", "1a", 0.7669, 0.2855, 0.1136], ["As", "1a", 0.8032, 0.3612, 0.8104], ["As", "1a", 0.836, 0.4308, 0.5079], ["As", "1a", 0.8742, 0.5021, 0.2193], ["As", "1a", 0.9155, 0.5848, 0.917], ["As", "1a", 0.9494, 0.6567, 0.6188], ["As", "1a", 0.9932, 0.7295, 0.3248], ["N", "1a", 0.7264, 0.2146, 0.3984]], "relaxed_in": "r²SCAN", "starting_structure": "a calculated one from the Open Quantum Materials Database"}, "values": {"mean_charges_e": {"Ga": 0.79, "As": -0.77, "N": -1.51}, "charges_of_unlike_sites_e": {"Ga1": 0.76, "Ga2": 0.97, "Ga3": 0.76, "Ga4": 0.76, "Ga5": 0.76, "Ga6": 0.75, "Ga7": 0.75, "Ga8": 0.76, "Ga9": 0.76, "Ga10": 0.76, "Ga11": 0.76, "Ga12": 0.77, "Ga13": 0.76, "Ga14": 0.76, "Ga15": 0.76, "Ga16": 0.98, "Ga17": 0.98, "Ga18": 0.76, "Ga19": 0.76, "Ga20": 0.98, "Ga21": 0.76, "Ga22": 0.76, "Ga23": 0.76, "Ga24": 0.76, "Ga25": 0.77, "Ga26": 0.76, "Ga27": 0.76}, "mean_basin_volumes_Å3": {"Ga": 16.3, "As": 28.5, "N": 16.2}}, "ground_state": {"method": "r²SCAN", "program": "our DFT code", "energy_above_hull_meV_per_atom": 28, "magnetic_order": "none"}, "notes_on_the_results": {"notes": ["The remaining notes are on the crystal's structure and ground state.", "At its size, the gap in r²SCAN is typically 20 to 40% too narrow, by our tests, and can be under half the real one."]}, "run_times": {"this_property": ["Our DFT code, r²SCAN single point with Bader charges (54 atoms, 36 k-points): 2.1 min on 16 vCPUs (AMD EPYC)."]}}